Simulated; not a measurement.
{"formula": "YH2", "space_group": "Fm-3m", "property": "optical response and colour of a metal", "method": {"name": "r²SCAN", "program": "dft", "known_error": "In our tests on 21 metals, its reflectance near 633 nm missed the measured one by 4 percentage points in the median, but by 19 to 28 in copper, TiN and AuAl₂, and in an earlier test by 38 in VN."}, "notes": ["The spectrum is that of independent particles, without local fields or spin–orbit coupling. The free electrons' damping isn't calculated, but taken as 0.1 eV. The transitions between bands are smeared by 0.1 eV, and their lifetimes, which would smooth peaks and dips, are left out.", "A reflectance is a flat surface's at normal incidence, and the colour is that of its mirror reflection in daylight. They and ε are means over polarisations. The film is free-standing and has that mean ε, and the sunlight is AM1.5G. The sphere is far smaller than the wavelength, and a value for a range is a mean over photon energy. The dip is the lowest clear local minimum from 390 to 750 nm, and its place is only rough.", "The lowest plasmon is taken as the first energy at which ε₁ rises through zero with an ε₂ under 2, or under 5 if that zero is sharp. The strongest peak of energy loss can lie far higher."], "values": {"unscreened_plasma_energy_of_free_electrons_eV": 4.74, "lowest_plasmon_eV": 1.67, "interband_onset_eV": 2.03, "width_of_clear_window_above_plasmon_eV": 0.36, "reflectance_percent": {"450 nm": 29, "550 nm": 23, "633 nm": 12, "650 nm": 9}, "permittivity_at_633_nm": {"ε1": 4.1, "ε2": 0.67}, "dip_in_reflectance": {"wavelength_nm": 710, "reflectance_percent": 1}, "interband_ε2": {"0.5 eV": 0.0, "0.75 eV": 0.0, "1 eV": 0.0, "1.25 eV": 0.0, "1.5 eV": 0.0, "2 eV": 0.68, "3 eV": 7.5, "5 eV": 4.8}, "colour_CIELAB": {"L*": 54, "a*": -9, "b*": -12, "C*": 15}, "sunlight_absorbed_by_an_opaque_piece_percent": 49, "daylight_through_a_10_nm_film_percent": 67, "absorption_of_a_small_sphere_in_water_um2_per_um3": {"400 to 700 nm": 11, "700 to 1350 nm": 30}, "mean_interband_ε2_from_800_to_2500_nm": 0.0}, "measured": ["Measured on YH2 (Fm-3m): plasma energy 4.45 eV (film, ellipsometry)."], "structure": {"cell": {"a": 5.201}, "sites": [["Y", "4a", 0, 0, 0], ["H", "8c", 0.25, 0.25, 0.25]], "relaxed_in": "r²SCAN", "starting_structure": "a measured one from the Crystallography Open Database"}, "ground_state": {"method": "r²SCAN", "program": "dft", "energy_above_hull_meV_per_atom": 0, "magnetic_order": "none"}, "notes_on_the_results": {"notes": ["With the transitions between bands, the lowest plasmon lies at 1.67 eV, where the mean ε₁ rises through zero and ε₂, with the free electrons' part, is 0.49.", "Up to 8 eV, the mean ε₂ of the transitions between bands has local peaks of 10 at 3.2 eV, 6.0 at 5.2 eV and 3.7 at 7.3 eV. It first reaches 1 at 2.03 eV. It stays under 1 from the plasmon up to 2.03 eV, which is a clear window of 0.36 eV.", "Between 0.5 and 5 eV, a small sphere of it in water absorbs with its most prominent peak at 1.43 eV, where its cross-section for each volume is 199 μm² per μm³ and ε is −3.5 + 0.77i. The sphere's plasmon needs ε₁ near −3.5 and a small ε₂."]}, "run_times": {"this_property": ["r²SCAN single point with independent-particle optics (3 atoms, 12×12×12 k-mesh, 18 empty bands): 14 s on 4 vCPUs (AMD EPYC)."]}}